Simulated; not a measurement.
{"formula": "AlN", "space_group": "P6_3mc", "property": "point defect", "of": {"defect": "Al vacancy"}, "method": {"name": "HSE06 supercell at one k-point, with the atoms relaxed from where r²SCAN left them after a search in PBEsol, and corrected for its size, with r²SCAN's changes of energy in a larger supercell of 156 atoms", "program": "VASP 6.6.1, with our DFT code for the band gap and the permittivities, and pydefect 0.10.1 for the correction", "known_error": "This sort of defect wasn't checked systematically, but donors' levels deeper than 0.1 eV were 0.3 eV from measured ones on average, and anion vacancies' 0.5 eV; it binds localised holes less deeply than our study in r²SCAN, by up to 2 eV in the widest gaps; those tests had no larger supercell and no relaxation in the hybrid."}, "notes": ["Charges from +3 to −3 were calculated, in a supercell of 64 atoms whose images lie 9.6 Å apart. There, at one mean-value k-point, away from Γ, VASP relaxed 36 defect structures with PBEsol, and then, with r²SCAN, the best at each charge that the defect held. A relaxation stops, often at its first step in the second functional, once it is predicted to gain under 4 meV more in the first or 8 meV in the second, and that gain is counted. One that runs out of steps may have up to 50 meV left. The size correction (after Kumagai and Oba) uses a static permittivity of 7.7 to 9.1 by axis.", "VASP then relaxed the perfect cell and eight of the defect's structures in HSE06, on the same lattice. The perfect cell's atoms hardly moved. The valence-band top is the perfect cell's highest level, moved by r²SCAN's step from its k-point to the true top, and the gap of 5.6 eV is HSE06's by our DFT code.", "At a charge of −1 or above, the vacancy's holes can bond the anions around it in many ways. So further starting structures brought those anions together, or moved one towards the empty site. The most promising new structures, if any, were also relaxed in r²SCAN, and count where it finds them clearly lower. A still lower one isn't ruled out.", "The remaining notes are on the crystal's structure and ground state.", "The gap in r²SCAN is typically 20 to 30% too narrow, by our tests."], "caution": "Some of these results are doubtful; see the notes after them.", "structure": {"cell": {"a": 3.107, "c": 4.979}, "sites": [["Al", "2b", "1/3", "2/3", 0], ["N", "2b", "1/3", "2/3", 0.3816]], "relaxed_in": "r²SCAN", "starting_structure": "a measured one from the Crystallography Open Database"}, "values": {"host_band_gap_eV": 5.6, "stable_charges": null, "transition_levels": [{"charges": "+3/-2", "above_valence_band_eV": null, "below_conduction_band_eV": null}, {"charges": "-2/-3", "above_valence_band_eV": 2.8, "below_conduction_band_eV": 2.8}], "capture_of_a_carrier": {"charge_before": -2, "captures": "electron", "zero_phonon_line_eV": 2.8, "relaxation_energy_eV": 0.75, "mean_phonon_energy_meV": 79, "huang_rhys_factor": 9.6, "classical_barrier_to_nonradiative_capture_eV": 1.39, "emission_peak_if_radiative_eV": 2.04, "emission_width_at_300_K_eV": 0.6}}, "ground_state": {"method": "r²SCAN", "program": "our DFT code", "energy_above_hull_meV_per_atom": 0, "magnetic_order": "none"}, "notes_on_the_results": {"notes": ["With r²SCAN, VASP also relaxed the states that are stable or nearly so in a larger supercell, of 156 atoms whose images lie 12.3 Å apart, and corrected them likewise. That changed their energies by −0.23 eV at +3, +0.07 eV at −2 and −0.12 eV at −3. HSE06 wasn't run in that cell, and its energies at those charges are given the same changes. A still larger cell might move a level by up to as much again, either way.", "As the Fermi level rises through the gap, the defect's charge seems to go from +3 to −2, then −3. (+3/−2) isn't settled: at a charge of +1, a further electron may well be held like the one before it, but this method can't show by how much. The charge of +3 may not be stable at all, since the state at a charge of −1 may lie lower. The charge of −2 may not be stable at all, since the state at a charge of +1 may lie lower. (−2/−3) lies 2.80 eV above the valence-band top and 2.80 eV below the conduction-band bottom.", "Counting from the valence-band top, the study from r²SCAN's energies, in the same gap, has (+3/−2) unsettled at 1.46 eV; (−2/−3) at 3.19 eV. That study's energy at a charge of −2 isn't plain r²SCAN's, whose self-interaction tends to spread a carrier. The trapped hole's energy is taken from its orbital, as calculated in the same structure without that carrier. Not all of that study's levels are settled.", "At a charge of −3, its 4 nearest N (at first 1.89 Å away) move about 0.25 Å outwards. At a charge of −2, with one unpaired electron and 72% of the atoms' spin on one N, its 4 nearest N (at first 1.89 Å away) move about 0.2 Å outwards. At a charge of +3, one N atom nearby moves 2.0 Å, into the empty site, and then has 3 N at 1.56 Å.", "The defect's own relaxation in HSE06 gained 0.01 eV at +3, 0.01 eV at +2, 0.01 eV at −2 and 0.01 eV at −3. With self-interaction taken out, the study in r²SCAN traps a hole 3.19 eV from the valence-band top, at a charge of −2. Methods can differ by half an eV or more on such a carrier, even on one structure.", "At a charge of −2 the defect can capture an electron from the conduction-band bottom, which frees 2.80 eV. The atoms then move, by 1.1 amu^½ Å in mass-weighted distance, and give 0.75 eV to phonons, so the emission peaks at 2.04 eV. Of that relaxation, 0.20 eV is the correction for the cell's size, mostly for the ions' polarisation beyond it. The motion and its forces are only those within the cell. By the forces that set off that motion, the phonons' mean energy is 79 meV, and so the Huang–Rhys factor is 9.6. That makes the band 0.57 eV wide at half its height in the cold, and 0.60 eV at 300 K. The two states' parabolas cross 1.4 eV up, which is the classical barrier to capture without light. Any error in HSE06's gap passes into these energies. Stiff modes rule the phonons' mean energy, so the Huang–Rhys factor is a lower bound. In our one test, HSE06 put the emission of C in GaN 0.6 eV too low.", "These further numbers aren't settled. States at a charge of +1, 0 and −1 aren't counted, since a carrier is held only weakly or loosely, and a distortion that wasn't calculated might trap it. If they are counted, then by HSE06's own states, at +3, +2, +1, 0, −1, −2 and −3, the metastable (+2/+1) lies 0.58 eV above the valence-band top, (+3/0) lies 1.04 eV above the valence-band top, (0/−1) lies 2.03 eV above the valence-band top, (−1/−2) lies 2.51 eV above the valence-band top and the uncounted state at a charge of +1 misses being stable by 0.15 eV.", "At a charge of +3 it has in effect become N on Al's site beside a vacancy of N. No barrier to that change was calculated, so a plain vacancy may persist, with other levels. Only the nearest neighbours are listed, so longer bonds may be left out.", "HSE06 often makes so wide a gap too narrow, by a few tenths of an eV or, in the widest, by over 2 eV, so levels may lie further from one edge or both than is given, and one just inside the true gap may be missed.", "The remaining notes are on the crystal's structure and ground state.", "Only estimates put some other structures of this formula higher, so one may still be lower. They rest partly on a stored DFT result in our DFT code's r²SCAN, and partly on structures that a learned potential relaxed, and DFT didn't."]}, "run_times": {"this_property": ["Our DFT code, r²SCAN single point (4 atoms, 320 k-points): 4 s on 4 vCPUs (AMD EPYC).", "Our DFT code, HSE06 single point (4 atoms, 144 k-points): 3 s on 16 vCPUs (AMD EPYC).", "Our DFT code, r²SCAN single point with band energies (4 atoms, 600 k-points, bands at 4 k-points): 4 s on 4 vCPUs (AMD EPYC).", "Our DFT code, r²SCAN DFPT Γ-point phonons, permittivity and Born charges with their ground state (4 atoms, 320 k-points, further k-points of its own for the field's response): 8 s on 4 vCPUs (Intel Xeon).", "pydefect, finite-size charge corrections, 57 runs: 2 to 4 s each on 4 vCPUs, summing to 2.0 min.", "Its runs, timed or not, include those on the perfect crystal, and the semilocal search for the defect's structures."]}}